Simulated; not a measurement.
{"material": "amorphous In₂O₃", "defect": "Nb in place of In", "method": "These results are calculated by density functional theory, in the hybrid HSE06 unless a key names another functional. The film is modelled by 6 periodic cells, with no surface, which were chosen from 8 for a low energy and a wide gap. First the learned potential PET-MAD-S 1.6 quenched them from the melt at about 60 K/ps, with springs to keep hot anions from pairing. r²SCAN then aged each by keeping whichever of over 100 local disturbances lowered it, and r²SCAN+rVV10 relaxed it to zero stress. Plain r²SCAN then relaxed its atoms once more. Each site is a random In atom of a cell. The film only relaxes about the defect, and isn't melted or annealed with it, so an impurity that was there during growth may be bonded otherwise. Our plane-wave PAW DFT code relaxed each charge at fixed volume and spin, first in r²SCAN (500 eV) from distorted starts and from the neighbouring charges' structures, and then in HSE06 (450 eV) from the best of those, at the k-point (¼, ¼, ¼), with Γ too for the band edges. Spin–orbit coupling and zero-point motion are left out. Charged cells have Kumagai and Oba's correction, and vertical levels that of Gake et al., both in our own code, with the film's dielectric constants from perturbation theory in r²SCAN, at Γ in one to three of its cells.", "known_error": "In our tests, mostly on vacancies, H and main-group guests in oxides and nitrides, a site's thermodynamic level in HSE06 moved by 0.05 eV in VASP at the same structures (root mean square), by 0.2 in a cell four times as large, and by 0.2 with 60% more starts, which moved a mean of six sites by 0.1. Most hardly moved, and a few by 1 eV or more. Those starts moved HSE06's vertical levels by 0.4 eV, and formation energies in both HSE06 and r²SCAN by 0.2, apart from two sites in Si₃N₄. Where we compared them, HSE06's gaps of such cells lay from about 1.5 eV under measured ones (SiO₂ and AlN) to about 1 over (Nb₂O₅), so whether a level near an edge is in a real film's gap isn't settled.", "check_against_measurements": "In HSE06, eleven vertical levels in amorphous oxides were 0.9 eV from measured absorption, photoemission and detrapping energies (root mean square), which misses our bar of 0.6, though an absorption also has the attraction that these leave out. The error in a change was 1.2 eV, against 2.1 for predicting none. HSE06's thermodynamic levels in two silicate glasses failed against redox potentials in melts: under 80% of pairs were in order, and changes were worse than predicting none. A melt compensates each charge and these cells don't, and the errors follow the defect's charge, by about 1 eV for each unit.", "definitions": "A level is the Fermi level at which two relaxed charges are equal in energy, whatever barrier lies between them. A vertical level keeps the atoms of its first charge, and has no attraction between electron and hole. Each method's edges are its own highest filled and lowest empty levels of the same cell with nothing added. They can be tail states, and they and the film's own traps can lie on the miscoordinated atoms that a fast quench leaves. U is the level at which a charge gains an electron less that at which it loses one. It is given only at sites where every carrier is on or beside the defect, and the spin on the Nb changes in both steps with no bond between anions made or broken, so its mean needn't be the difference of the mean levels. A carrier counts as spread if under about half of it lies in a sphere of 15 atoms' volume. So small a cell can't hold a shallow, hydrogen-like state. A state with no unpaired electron is spin-restricted. Each method has its own state of each charge, which is the lowest that it found, except that one with a spread carrier has to be 0.7 eV lower to count, and one with a carrier trapped elsewhere 0.5 eV. Charges that weren't tried can be lower, as the film itself can trap further carriers. A bond is any contact within 0.45 Å of the covalent radii's sum that no third atom bridges at over 80°. Formation energies have the Fermi level at the method's own valence edge, and exchange atoms with bcc Nb and tetragonal In. They leave out what the glass itself gained, where undoing the defect shows a gain. If the Nb held all the change, its formal valence would be the charge plus 3. An atom's spin or share is that in its Voronoi cell.", "charges_tried": ["+2", "+1", "0", "−1"], "site": "2 of 6", "place_angstrom": [6.62, 7.95, 6.31], "bonds_of_the_In_that_was_there_in_r2scan": "O at 2.04, O at 2.10, O at 2.17, O at 2.29, O at 2.31 Å", "the_host_cells_atoms_by_number_of_bonds_in_r2scan": {"In": {"5": 19, "6": 22, "7": 1}, "O": {"3": 18, "4": 45}}, "structure_before_relaxing_made_from_the_r2scan_host": {"lattice_angstrom": [[11.011, 0.068, -0.165], [0.068, 11.144, -0.133], [-0.165, -0.133, 11.095]], "positions_angstrom": {"In1": [7.03, -0.02, 6.07], "In2": [4.35, 1.04, 2.38], "In3": [1.5, 3.74, 6.11], "In4": [4.07, 0.59, 5.66], "In5": [9.76, 1.9, 5.85], "In6": [2.06, 3.99, 1.46], "In7": [8.96, 6.76, 9.19], "In8": [4.43, 3.68, 4.16], "In9": [1.28, 1.37, 3.25], "In10": [10.32, 9.56, 10.02], "In11": [4.22, 0.92, 9.65], "In12": [7.34, 2.62, 3.41], "In13": [8.69, 1.76, 9.04], "In14": [-0.02, 4.13, 9.11], "In15": [7.25, 8.34, 1.1], "In16": [4.7, 8.83, 3.57], "In17": [3.18, 4.11, 9.5], "In18": [10.09, 4.4, 3.82], "In19": [7.63, 0.73, 0.72], "In20": [4.25, 5.98, 6.35], "In21": [1.49, 9.85, 4.96], "In22": [9.9, 9.94, 6.85], "In23": [6.92, 6.03, 3.45], "In24": [5.56, 6.45, 9.33], "In25": [1.92, 6.56, 4.07], "In26": [0.68, 6.75, 7.15], "In27": [6.13, 3.58, 0.26], "In28": [1.81, 6.92, 10.54], "In29": [9.26, 10.92, 3.19], "In30": [5.74, 3.12, 7.5], "In31": [9.79, 3.22, 0.81], "In32": [9.64, 7.81, 4.27], "In33": [10.13, 6.5, 1.19], "In34": [7.06, 9.64, 9.37], "In35": [8.12, 4.97, 6.66], "In36": [1.24, 9.05, 1.87], "In37": [1.43, 0.95, 7.62], "In38": [1.14, 0.89, 10.77], "In39": [4.53, 5.98, 1.22], "In40": [3.15, 8.77, 7.74], "In41": [4.33, 9.76, 0.11], "O42": [5.11, 10.19, 2.05], "O43": [9.52, 5.24, 10.54], "O44": [8.65, 11.01, 9.92], "O45": [2.85, 0.16, 3.95], "O46": [2.54, 7.28, 6.13], "O47": [4.61, 4.86, 8.09], "O48": [2.59, 8.57, 3.64], "O49": [8.52, 7.2, 2.42], "O50": [8.08, 10.14, 1.71], "O51": [0.18, 7.49, 3.02], "O52": [2.35, 1.99, 9.32], "O53": [7.79, 3.33, 7.94], "O54": [5.53, 1.05, 7.16], "O55": [5.88, -0.08, 10.57], "O56": [8.72, 9.61, 4.87], "O57": [3.71, 6.19, 10.29], "O58": [3.35, 0.65, 0.51], "O59": [6.16, 1.99, 1.69], "O60": [5.39, 7.1, 4.83], "O61": [9.91, 8.45, 8.28], "O62": [7.83, 2.53, 10.87], "O63": [9.98, 5.62, 7.68], "O64": [8.27, 4.38, 2.69], "O65": [6.4, 5.63, 0.02], "O66": [8.12, 6.62, 5.2], "O67": [0.27, 2.66, 4.56], "O68": [1.69, 4.87, 7.91], "O69": [3.0, 2.7, 2.93], "O70": [0.55, 10.55, 0.57], "O71": [0.06, 2.7, 7.42], "O72": [5.48, 9.96, 5.2], "O73": [7.41, 9.51, 7.35], "O74": [1.59, 7.82, 8.71], "O75": [5.72, 7.46, 2.23], "O76": [2.99, 4.85, 5.04], "O77": [5.36, 1.8, 4.26], "O78": [8.74, 3.63, 5.21], "O79": [0.32, 10.54, 3.27], "O80": [2.81, 2.13, 6.41], "O81": [2.68, 5.85, 2.25], "O82": [4.92, 7.66, 7.63], "O83": [0.08, 0.13, 6.09], "O84": [0.31, 5.56, 5.18], "O85": [8.73, 0.65, 7.25], "O86": [5.87, 4.4, 5.75], "O87": [5.76, 8.32, 10.48], "O88": [10.94, 4.69, 1.92], "O89": [8.12, 1.07, 4.62], "O90": [10.43, 2.46, 10.0], "O91": [9.04, 1.66, 2.17], "O92": [0.21, 7.83, 0.25], "O93": [3.97, 3.93, 0.47], "O94": [3.68, 10.12, 9.2], "O95": [0.08, 8.41, 5.86], "O96": [0.82, 2.22, 1.38], "O97": [8.41, 8.28, 10.51], "O98": [1.36, 4.76, 10.62], "O99": [7.26, 6.47, 7.96], "O100": [0.39, 10.95, 8.88], "O101": [2.91, 8.42, 0.78], "O102": [5.14, 2.74, 9.5], "O103": [5.55, 4.65, 2.72], "O104": [2.72, 10.44, 6.56], "Nb105": [6.62, 7.95, 6.31]}}, "gap_in_hse06_ev": 2.09, "gap_in_r2scan_ev": 1.08, "levels": [{"charges": "+2/+1", "above_valence_edge_in_hse06_ev": null, "below_conduction_edge_in_hse06_ev": null, "notes_on_hse06": ["Here there is no value, as a carrier is spread over the cell at charge +1."]}, {"charges": "+1/0", "above_valence_edge_in_hse06_ev": null, "below_conduction_edge_in_hse06_ev": null, "notes_on_hse06": ["Here there is no value, as a carrier is spread over the cell at charge +1."]}, {"charges": "0/−1", "above_valence_edge_in_hse06_ev": null, "below_conduction_edge_in_hse06_ev": null, "notes_on_hse06": ["Here there is no value, as a carrier is spread over the cell at charge −1."]}, {"charges": "+2/0", "above_valence_edge_in_hse06_ev": 2.56, "below_conduction_edge_in_hse06_ev": -0.47, "above_valence_edge_in_r2scan_ev": 1.81, "notes_on_hse06": ["Here it lies above the conduction edge, so charge 0 is at best metastable.", "Here a carrier lies mainly on the film's atoms beyond the defect's first neighbours at charge 0, in a trap that the film has anyway or that the defect made."]}], "states_in_hse06": [{"charge": "+2", "unpaired_electrons": 0, "lowest_of_the_charges_tried_at_fermi_levels": "throughout the gap", "formation_energy_in_r2scan_ev": -6.0, "correction_included_in_hse06_ev": 0.37, "bonds_of_the_added_Nb": "O at 1.90, O at 1.90, O at 1.96, O at 1.97, O at 2.23, O at 2.33 Å", "other_minima": [{"uncorrected_energy_over_this_in_hse06_ev": 0.14, "unpaired_electrons": 0}], "unpaired_electrons_tried_in_either_method": [0], "starts": {"HSE06": 2, "r²SCAN": 6}, "largest_force_ev_per_angstrom": 0.021, "relaxed_positions_of_atoms_that_moved_over_0.15_angstrom": {"In1": [7.19, -0.12, 5.94], "In3": [1.62, 3.64, 6.05], "In4": [4.22, 0.57, 5.7], "In5": [9.92, 1.69, 5.74], "In9": [1.53, 1.4, 3.24], "In10": [10.04, 9.53, 10.22], "In11": [4.05, 0.95, 9.84], "In12": [7.48, 2.48, 3.44], "In14": [0.1, 3.97, 8.98], "In15": [7.15, 8.47, 1.2], "In19": [7.52, 0.84, 0.62], "In21": [1.6, 9.76, 5.02], "In22": [10.26, 9.97, 7.17], "In26": [0.76, 6.63, 7.1], "In29": [9.68, 11.13, 2.53], "In31": [9.65, 3.46, 0.66], "In34": [6.9, 9.65, 9.45], "In35": [8.23, 4.82, 6.59], "In37": [1.56, 0.9, 7.69], "In38": [0.96, 0.87, 10.85], "O43": [9.35, 5.3, 10.72], "O44": [8.5, 11.02, 9.85], "O45": [3.06, 0.16, 3.96], "O49": [8.49, 7.32, 2.5], "O50": [8.14, 10.25, 1.57], "O52": [2.21, 1.98, 9.42], "O54": [5.79, 1.09, 6.99], "O56": [8.2, 8.97, 5.42], "O58": [3.21, 0.58, 0.63], "O60": [5.64, 7.25, 5.07], "O61": [9.77, 8.48, 8.44], "O62": [7.73, 2.58, 10.72], "O66": [8.18, 6.41, 5.2], "O67": [0.4, 2.58, 4.53], "O70": [0.15, 10.62, 0.8], "O71": [0.14, 2.59, 7.34], "O73": [6.88, 9.47, 7.45], "O77": [5.56, 1.82, 4.22], "O78": [8.8, 3.38, 5.17], "O79": [0.54, 10.58, 3.35], "O80": [2.96, 2.08, 6.5], "O83": [0.27, 0.02, 6.19], "O85": [8.83, 0.51, 7.2], "O89": [8.47, 0.71, 4.4], "O91": [9.03, 1.83, 1.97], "O97": [8.25, 8.23, 10.55], "O99": [7.36, 6.61, 7.76], "O101": [2.76, 8.48, 0.74], "Nb105": [6.85, 7.92, 6.37]}}, {"charge": "+1", "unpaired_electrons": 1, "carriers": "some spread over the cell", "bonds_of_the_added_Nb": "O at 1.88, O at 1.89, O at 1.91, O at 1.95, O at 2.19, O at 2.38 Å", "atoms_with_most_spin": [{"atom": "In29", "spin": 0.03, "from_the_added_atom_angstrom": 5.7, "bonds": "O at 2.02, O at 2.05, O at 2.05, O at 2.21, O at 2.42 Å"}], "unpaired_electrons_tried_in_either_method": [1], "starts": {"HSE06": 3, "r²SCAN": 10}, "largest_force_ev_per_angstrom": 0.036, "relaxed_positions_of_atoms_that_moved_over_0.15_angstrom": {"In1": [7.15, 0.01, 5.92], "In5": [9.92, 1.71, 5.69], "In8": [4.61, 3.65, 4.15], "In9": [1.5, 1.42, 3.28], "In10": [10.04, 9.53, 10.16], "In11": [4.02, 0.96, 9.86], "In12": [7.51, 2.39, 3.38], "In19": [7.51, 0.82, 0.59], "In21": [1.63, 9.76, 5.0], "In22": [10.26, 9.99, 7.11], "In23": [7.11, 5.9, 3.17], "In24": [5.44, 6.52, 9.4], "In26": [0.75, 6.63, 7.07], "In29": [9.68, 11.03, 2.48], "In31": [9.58, 3.45, 0.7], "In34": [6.88, 9.67, 9.45], "In35": [8.13, 4.82, 6.44], "In38": [0.92, 0.88, 10.86], "O44": [8.49, 11.03, 9.82], "O45": [3.04, 0.16, 4.0], "O50": [8.11, 10.2, 1.5], "O52": [2.19, 1.98, 9.44], "O54": [5.74, 1.13, 7.0], "O55": [5.71, -0.05, 10.61], "O56": [8.17, 8.79, 5.37], "O58": [3.19, 0.57, 0.65], "O60": [5.66, 7.22, 5.04], "O61": [9.76, 8.5, 8.36], "O62": [7.69, 2.58, 10.69], "O64": [8.31, 4.22, 2.48], "O66": [8.61, 5.98, 4.72], "O70": [0.13, 10.6, 0.77], "O73": [6.84, 9.66, 7.45], "O76": [3.15, 4.82, 5.04], "O77": [5.57, 1.76, 4.24], "O78": [8.7, 3.28, 5.05], "O79": [0.56, 10.57, 3.32], "O83": [0.28, 0.05, 6.15], "O84": [0.47, 5.45, 5.19], "O85": [8.82, 0.53, 7.15], "O87": [5.62, 8.33, 10.54], "O89": [8.47, 0.61, 4.36], "O91": [9.02, 1.71, 1.91], "O97": [8.21, 8.21, 10.43], "O99": [7.39, 6.7, 7.47], "O102": [4.97, 2.71, 9.45], "Nb105": [6.7, 8.13, 6.36]}}, {"charge": "0", "unpaired_electrons": 0, "carriers": "some trapped elsewhere in the film", "formation_energy_in_r2scan_ev": -2.37, "bonds_of_the_added_Nb": "O at 1.85, O at 1.90, O at 1.91, O at 2.02, O at 2.15, O at 2.33 Å", "shortest_new_or_shortened_unbridged_contacts_between_the_films_cations": ["In29–In32 at 2.79 Å"], "trapped_pairs": [{"what": "a pair of electrons", "mainly_on": [{"atom": "In32", "share": 0.21, "from_the_added_atom_angstrom": 3.8, "bonds": "O at 2.20, O at 2.21, O at 2.23, O at 2.38, O at 2.49, In at 2.79 Å"}, {"atom": "In29", "share": 0.19, "from_the_added_atom_angstrom": 5.0, "bonds": "O at 2.09, O at 2.18, O at 2.20, O at 2.21, In at 2.79 Å"}]}], "other_minima": [{"uncorrected_energy_over_this_in_hse06_ev": 0.41, "unpaired_electrons": 0, "carriers": "some spread over the cell"}, {"uncorrected_energy_over_this_in_hse06_ev": 0.85, "unpaired_electrons": 2, "carriers": "some away from the defect"}], "unpaired_electrons_tried_in_either_method": [0, 2], "starts": {"HSE06": 4, "r²SCAN": 18}, "largest_force_ev_per_angstrom": 0.036, "relaxed_positions_of_atoms_that_moved_over_0.15_angstrom": {"In5": [9.83, 1.8, 5.75], "In7": [8.95, 6.78, 8.98], "In10": [10.17, 9.56, 10.07], "In12": [7.48, 2.36, 3.43], "In22": [10.17, 9.98, 6.96], "In23": [7.19, 5.83, 3.11], "In26": [0.71, 6.69, 7.02], "In29": [9.34, 10.6, 2.98], "In31": [9.78, 3.07, 0.92], "In32": [9.59, 8.04, 4.08], "In33": [10.24, 6.4, 1.04], "In34": [6.96, 9.68, 9.52], "In35": [8.12, 4.94, 6.43], "O43": [9.57, 5.32, 10.29], "O49": [8.55, 7.03, 2.05], "O50": [8.0, 10.07, 1.46], "O54": [5.56, 1.21, 7.08], "O56": [8.21, 8.86, 5.83], "O60": [5.66, 7.3, 5.07], "O63": [9.95, 5.62, 7.5], "O64": [8.37, 4.07, 2.49], "O66": [8.64, 6.13, 4.64], "O73": [6.53, 9.76, 7.57], "O76": [3.15, 4.82, 5.07], "O78": [8.67, 3.39, 5.08], "O79": [0.53, 10.58, 3.2], "O84": [0.51, 5.44, 5.19], "O89": [8.25, 0.7, 4.58], "O91": [9.06, 1.41, 2.13], "O97": [8.27, 8.21, 10.34], "O99": [7.28, 6.7, 7.59], "Nb105": [6.59, 8.22, 6.45]}}, {"charge": "−1", "unpaired_electrons": 1, "carriers": "some spread over the cell", "bonds_of_the_added_Nb": "O at 1.84, O at 1.90, O at 1.91, O at 2.02, O at 2.15, O at 2.32 Å", "shortest_new_or_shortened_unbridged_contacts_between_the_films_cations": ["In29–In32 at 2.77 Å"], "atoms_with_most_spin": [{"atom": "In32", "spin": 0.03, "from_the_added_atom_angstrom": 3.8, "bonds": "O at 2.21, O at 2.21, O at 2.24, O at 2.38, O at 2.49, In at 2.77 Å"}], "unpaired_electrons_tried_in_either_method": [1, 3], "starts": {"HSE06": 2, "r²SCAN": 18}, "largest_force_ev_per_angstrom": 0.021, "relaxed_positions_of_atoms_that_moved_over_0.15_angstrom": {"In5": [9.82, 1.8, 5.75], "In7": [8.94, 6.77, 8.98], "In10": [10.18, 9.55, 10.07], "In12": [7.48, 2.35, 3.43], "In22": [10.16, 9.98, 6.95], "In23": [7.19, 5.83, 3.1], "In29": [9.33, 10.59, 2.99], "In31": [9.78, 3.07, 0.93], "In32": [9.58, 8.04, 4.07], "In33": [10.24, 6.39, 1.04], "In34": [6.98, 9.68, 9.52], "In35": [8.12, 4.94, 6.42], "O43": [9.56, 5.31, 10.3], "O49": [8.55, 7.02, 2.05], "O50": [7.99, 10.07, 1.47], "O54": [5.53, 1.2, 7.11], "O56": [8.2, 8.84, 5.83], "O60": [5.65, 7.3, 5.07], "O63": [9.95, 5.62, 7.5], "O64": [8.37, 4.06, 2.48], "O66": [8.64, 6.12, 4.63], "O73": [6.53, 9.77, 7.57], "O76": [3.14, 4.82, 5.06], "O78": [8.66, 3.39, 5.08], "O79": [0.53, 10.57, 3.2], "O84": [0.5, 5.44, 5.19], "O89": [8.24, 0.7, 4.59], "O91": [9.06, 1.4, 2.14], "O97": [8.28, 8.21, 10.35], "O99": [7.26, 6.71, 7.59], "Nb105": [6.58, 8.22, 6.45]}}]}